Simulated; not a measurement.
{"formula": "Ce3FeInS7", "space_group": "P6_3", "property": "a calculation that gave no result", "of": {"calculation": "the electrons' response", "settings": {"functional": "hse06"}}, "method": {"name": "the electrons' response in HSE06, for the crystal as relaxed in r²SCAN", "program": "dft"}, "notes": ["The remaining notes are on the crystal's structure and ground state.", "r²SCAN leaves the 4f electron of trivalent Ce at the Fermi level, which can make an insulator a metal. A partly filled 4f shell has several states in r²SCAN, and a calculation can end in one that is up to 0.1 eV per atom above the lowest.", "Beside the open 4f shell of trivalent Ce, Eu or Yb, the gap in r²SCAN usually opens at the 4f levels, and was 4 to 8 times too narrow in our tests on five oxides.", "r²SCAN can choose the wrong magnetic order, or give one to a crystal that really has none."], "caution": "The crystal's structure or ground state is in some doubt; see the notes after the results.", "structure": {"cell": {"a": 10.053, "c": 6.337}, "sites": [["Ce", "6c", 0.1499, 0.3733, 0], ["Fe", "2a", 0, 0, 0.3177], ["In", "2b", "1/3", "2/3", 0.4296], ["S", "2b", "1/3", "2/3", 0.8092], ["S", "6c", 0.081, 0.5671, 0.2602], ["S", "6c", 0.0962, 0.2287, 0.5794]], "relaxed_in": "r²SCAN", "starting_structure": "a measured one from the Crystallography Open Database"}, "ground_state": {"method": "r²SCAN", "program": "dft", "energy_above_hull_meV_per_atom": 20, "magnetic_order": "ferrimagnetic", "kind_of_order_is_decided_in_this_method": false}, "notes_on_the_results": {"notes": ["The electrons did not reach self-consistency.", "The remaining notes are on the crystal's structure and ground state.", "The magnetic order is undecided, since the runs disagree on how the lowest states rank.", "In its magnetic order, a distortion strains the crystal by up to 0.4% and shifts atoms by up to 0.04 Å, which is averaged out in the structure that is given."]}, "run_times": {"this_calculation": ["HSE06 single point, with its SCF unconverged, 2 runs (24 atoms, 24 k-points, spin-polarised): 3.5 to 9.9 min each on 16 vCPUs."]}}